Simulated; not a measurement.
{"formula": "NaGaUO5", "space_group": "C2/c", "property": "electric field gradients and quadrupole couplings", "method": {"name": "r²SCAN", "program": "dft", "known_error": "In our tests on 74 crystals, 83 quadrupole couplings of various elements lay typically 10% from the measured ones, and within 25% four times in five, though small ones can be far off."}, "notes": ["The gradients are for atoms at rest. Vzz is the tensor's principal value of largest size. A coupling is the size of eQVzz/h, for the isotope's tabulated quadrupole moment Q (Stone, IAEA, INDC(NDS)-0833, 2021). A site's number counts its element's sites in the structure's order. The gradients are calculated with harder PAW data than usual, which can change the gradients at elements other than U by about a tenth.", "Spin–orbit coupling is left out, which can move the gradients at and beside U. In our tests it moved some heavy elements' by next to nothing, and Bi's in Bi₂Se₃ by over half.", "The remaining notes are on the crystal's structure and ground state.", "Where empty 5f levels set the gap, that in r²SCAN can be far narrower than a hybrid functional's, and we haven't tested it against measurement.", "With spin–orbit coupling a gap in r²SCAN is usually too narrow, so it needn't be nearer the real one than the gap without."], "caution": "Some of these results are doubtful; see the notes after them.", "values": {"sites": {"Na": {"Vzz_1e21_V_per_m2": 1.57, "asymmetry": 0.1, "isotope": "23Na", "quadrupole_coupling_size_MHz": 3.95, "highest_NQR_line_MHz": 1.98}, "Ga": {"Vzz_1e21_V_per_m2": 2.48, "asymmetry": 0.84, "isotope": "69Ga", "quadrupole_coupling_size_MHz": 10.2, "highest_NQR_line_MHz": 5.69}, "U": {"Vzz_1e21_V_per_m2": -8.19, "asymmetry": 0.84, "Vzz_axis": "at 48° to its shortest bond (to O)"}, "O1": {"Vzz_1e21_V_per_m2": 2.73, "asymmetry": 0.55, "isotope": "17O", "quadrupole_coupling_size_MHz": 1.69, "highest_NQR_line_MHz": 0.482}, "O2": {"Vzz_1e21_V_per_m2": 5.41, "asymmetry": 0.18, "isotope": "17O", "quadrupole_coupling_size_MHz": 3.35, "highest_NQR_line_MHz": 0.999}, "O3": {"Vzz_1e21_V_per_m2": 5.61, "asymmetry": 0.22, "isotope": "17O", "quadrupole_coupling_size_MHz": 3.47, "highest_NQR_line_MHz": 1.03}}}, "structure": {"cell": {"a": 6.982, "b": 9.335, "c": 7.881, "beta": 114.82}, "sites": [["Na", "4e", 0, 0.3348, 0.25], ["Ga", "4e", 0, 0.6872, 0.25], ["U", "4a", 0, 0, 0], ["O", "4e", 0, 0.0816, 0.25], ["O", "8f", 0.1109, 0.1972, 0.6249], ["O", "8f", 0.1931, 0.4366, 0.9148]], "relaxed_in": "r²SCAN", "starting_structure": "a calculated one from the Alexandria database"}, "ground_state": {"method": "r²SCAN", "program": "dft", "energy_above_hull_meV_per_atom": 63, "magnetic_order": "none"}, "notes_on_the_results": {"notes": ["Where the asymmetry is near 1, Vzz's sign and axis say little."]}, "run_times": {"this_property": ["r²SCAN single point with electric field gradients (16 atoms, 180 k-points, 800 eV cutoff): 20 s on 16 vCPUs (Intel Xeon)."]}}